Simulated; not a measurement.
{"step": "SiF* + H* → HF* + Si*", "face": "C49-TiSi₂(021)", "about": "Part of a network of reactions for the thermal atomic layer deposition of TiSi2 on itself. The slab was cut from the crystal at rev-vdW-DF2's lattice (a = 3.537, b = 13.585, c = 3.572 Å), and is 8.6 Å thick, with its lowest 56% of atoms held and Si outermost. In rev-vdW-DF2 it had the lowest surface energy, by only 0.1%, of 34 endings of 9 low-index faces that aren't polar, each in its smallest cell, at chemical potentials midway between those of the film's equilibria with its two neighbouring solids. In rev-vdW-DF2's tests of this slab with Cl, CO and an adatom, a finer k-mesh than the energies' moved an energy of adsorption by up to 0.010 eV (0.7%), a wider cell (where the site was the same) by 0.01 eV (0.8%), and more held layers by 0.04 eV (3.3%), where the percentages are of those energies' mean size. By rev-vdW-DF2's static energies this ending would take up more Si even at the film's Si-poor limit, so a lone fragment here binds to a face that would probably be partly covered. The solid TiSi2 of a cycle's reactions is the usual form, against which this one's static energy is -0.015 eV an atom in rev-vdW-DF2. The film is taken to be this form of the crystal, though it may grow in another, or be amorphous.", "method": "Plane-wave PAW DFT in our DFT code. rev-vdW-DF2 made the structures and vibrations, from starts that learned potentials proposed, and r²SCAN+rVV10, optB88-vdW and RPBE are single points on those structures. optB88-vdW is close kin to rev-vdW-DF2, so their agreement shows little, and RPBE has no dispersion, so it binds large fragments too weakly. A star marks what is adsorbed. Each fragment is alone in its cell on a clean face, where a film that grows is crowded and rough. Energies are electronic, with no zero-point energy unless they say so. The slab is Ti30Si60, with its lowest 50 atoms held, in a cell of 1.36 nm² by 25 Å, with a dipole correction. Its k-mesh is 2×2 shifted for structures and 3×3 for energies, which are extrapolated from a Gaussian smearing of 0.2 eV. Each energy had a search for lower electronic states. rev-vdW-DF2's also tested for a magnet, and the other methods have spin only where it found one. Wavenumbers are with the slab held still, so by the reduced mass the stretch of a bond to one of its atoms is too low, by up to about half where that atom is much the lighter. Reactants and products are each at their lowest found, and apart, from runs that aren't among those timed here. Atoms count as bonded within 1.22 times the sum of their covalent radii plus 0.1 Å, and hollows of different stacking aren't told apart.", "search": "The learned potential PET-MAD began 18 scans and 40 guesses with the bonds half made, and refined the lowest, which it also tried at 24 other places. Another learned potential climbed from 32 copies of the lowest tops. DFT tried 4 of the lowest paths, and a lower one may exist. Moves between sites and conformers are taken to be faster than the step. One calculator jumped between all these structures, which is the likely cause of any warning on its trajectory's energy.", "known_errors": ["Against 15 barriers of small molecules on Ru, Rh, Ir and NiAl, derived from measurements (three are those of functionals that match molecular beams, one of them RPBE), the mean absolute error was 0.41 eV (46% of the mean size) in rev-vdW-DF2, 0.50 (55%) in r²SCAN+rVV10, 0.35 (39%) in optB88-vdW and 0.16 (18%) in RPBE. On average rev-vdW-DF2 put the 7 from the gas 0.56 eV (77%) too low, the 5 splittings on the surface 0.29 eV (31%) too low and the 3 recombinations 0.28 eV (22%) too high. In rev-vdW-DF2, 29 differences between them of over 0.2 eV (0.87 on average) were 58% off, and 86% had the right sign. So rev-vdW-DF2 missed our pass mark (0.2 eV and 25%, with differences under 50% off and 85% right in sign). RPBE met it. Trends between faces are barely tested. No measured case had a halogen, a precursor or a large ligand, or was on Mo or a silicide.", "A random 162 steps were searched again on PET-MAD alone, about three times as hard and from another seed. In rev-vdW-DF2 its top was over 0.1 eV lower (about 14% of a typical barrier) in 24, and that much higher in 11. Only 10 of the lower ones were converged saddles that lead to the products, and those were at most 0.5 eV lower.", "As a test of the program alone, VASP made r²SCAN+rVV10 single points on the same structures for 1099 steps of smaller fragments without spin. Its barriers differed from our DFT code's by a mean 0.004 eV (0.6% of their mean size), and by at most 0.03."], "outcome": "The top is a saddle that was converged on DFT's forces, with a negative curvature along its mode. DFT relaxations from its two sides gave the structures before and after it. Those could stop at 0.05 eV/Å, so either may be a shelf and no true minimum.", "top_above_the_reactants_eV": {"rev-vdW-DF2": 2.22, "r²SCAN+rVV10": 2.45, "optB88-vdW": 2.18, "RPBE": 2.19, "range": "0.27 eV, 12% of their mean size (0.27 eV without RPBE)"}, "reaction_energy_eV": {"rev-vdW-DF2": 1.73, "r²SCAN+rVV10": 1.92, "optB88-vdW": 1.67, "RPBE": 1.57, "range": "0.35 eV, 20% of their mean size (0.25 eV without RPBE)", "signs": "agree"}, "rates": {"about": "By transition-state theory, at kT/h over the highest in free energy of the top and the two sides, with no tunnelling, diffusion or count of equivalent paths. Where two fragments meet, a constant is per site, and is to be multiplied by both coverages. The adsorbate's atoms vibrate harmonically on a rigid slab, with imaginary modes and those under 50 cm⁻¹ raised to that, which understates the entropy of what is loosely bound.", "°C": [200, 300, 400], "forward": {"rev-vdW-DF2_zero_point_change_to_the_top_eV": -0.09, "rev-vdW-DF2_prefactor_over_the_top_at_300_°C_per_s": "1.4e+13", "log10_rate_constant_per_s": {"rev-vdW-DF2": [-9.6, -5.6, -2.8], "r²SCAN+rVV10": [-12.0, -7.6, -4.5], "optB88-vdW": [-9.2, -5.3, -2.5], "RPBE": [-9.2, -5.3, -2.5], "range": [2.8, 2.3, 2.0], "range_without_RPBE": [2.8, 2.3, 2.0]}}, "backward": {"rev-vdW-DF2_zero_point_change_to_the_top_eV": -0.13, "rev-vdW-DF2_prefactor_over_the_top_at_300_°C_per_s": "3.2e+11", "log10_rate_constant_per_s": {"rev-vdW-DF2": [7.6, 8.3, 8.8], "r²SCAN+rVV10": [7.3, 8.0, 8.5], "optB88-vdW": [7.4, 8.1, 8.6], "RPBE": [6.3, 7.2, 7.9], "range": [1.3, 1.1, 0.9], "range_without_RPBE": [0.3, 0.3, 0.3]}}}, "in_rev-vdW-DF2": {"apart": {"SiF*": "Si to 4 Si and 2 Ti", "H*": "H to 1 Si", "HF*": "no bond to the slab", "Si*": "Si to 2 Si and 2 Ti"}, "along_the_path": {"before": {"eV_against_the_top_on_the_structures_mesh": -1.91, "parting_F1–Si2_Å": 1.62, "forming_F1–H3_Å": 4.28, "bonded": "Si to 2 Si and 1 Ti; H to 1 Si"}, "top": {"eV_against_the_top_on_the_structures_mesh": 0.0, "parting_F1–Si2_Å": 1.99, "forming_F1–H3_Å": 1.15, "bonded": "Si to 2 Si and 1 Ti; H to 1 Si"}, "after": {"eV_against_the_top_on_the_structures_mesh": -0.48, "parting_F1–Si2_Å": 4.42, "forming_F1–H3_Å": 0.95, "bonded": "Si to 2 Si and 2 Ti"}}, "at_the_top": {"bonds_to_the_slab_Å": {"Si2–Si(s)": [2.3, 2.38], "Si2–Ti(s)": [3.07], "H3–Si(s)": [1.86]}, "own_bonds_Å": {"F1–Si2": 1.99, "F1–H3": 1.15}, "bader_charge_e": 0.04, "bader_charges_e": {"F1": -0.76, "Si2": 0.42, "H3": 0.37}, "work_function_eV": {"clean": 4.95, "with_it": 5.0}, "d_band_centre_of_the_bonded_atoms_when_clean_eV": 1.01, "largest_move_of_a_slab_atom_Å": 0.13, "wavenumbers_cm-1": "800i 64 86 187 266 316 596 728 832", "structure_Å": "F1 0.00 0.00 2.11; Si2 0.96 -1.57 1.34; H3 -0.20 0.80 1.32; Ti(s) -0.44 -0.93 -1.31; Si(s) 2.17 -0.64 -0.38; Si(s) -0.21 -3.24 0.11; Si(s) -0.55 1.65 -0.30"}}, "run_times": ["a search for a fragment's poses with the learned potential PET-MAD (92 atoms): 109 s on 16 vCPUs (AMD EPYC).", "a search for a step's saddles with the learned potential PET-MAD (93 atoms): 2,579 s on 16 vCPUs (Intel Xeon).", "rev-vdW-DF2 search for a saddle and its ends in our DFT code, with the learned potential PET-MAD choosing the steps, 2 runs (93 atoms): 1,826 to 2,052 s each on 16 vCPUs (AMD EPYC, Intel Xeon).", "rev-vdW-DF2 relaxation of a slab in our DFT code (90 atoms): 52 s on 16 vCPUs (Intel Xeon).", "rev-vdW-DF2 single point on a slab in our DFT code, with a search for lower electronic states, 3 runs (90 to 93 atoms): 31 to 857 s each on 16 vCPUs (AMD EPYC, Intel Xeon).", "r²SCAN+rVV10 single point on a slab in our DFT code, with a search for lower electronic states, 2 runs (90 to 93 atoms): 119 to 146 s each on 16 vCPUs (AMD EPYC).", "optB88-vdW single point on a slab in our DFT code, with a search for lower electronic states, 2 runs (90 to 93 atoms): 33 to 39 s each on 16 vCPUs (AMD EPYC).", "RPBE single point on a slab in our DFT code, with a search for lower electronic states, 2 runs (90 to 93 atoms): 44 to 78 s each on 16 vCPUs (AMD EPYC).", "searches for saddles and their ends with a learned potential, and not DFT (93 atoms): 33 s on one shared H100.", "rev-vdW-DF2 force constants of an adsorbate by finite differences in our DFT code (93 atoms): 192 s on 16 vCPUs (AMD EPYC)."]}